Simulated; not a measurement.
{"formula": "PtAsS4", "space_group": "C2/m", "property": "one free layer's structure and bands, and the energy to peel it off the crystal", "method": {"name": "r²SCAN+rVV10", "program": "dft", "known_error": "In our tests its exfoliation energies lay within the wide scatter of measurements for three crystals and 35% under the one measurement for a fourth, and of gapless layers only graphene has been compared, whose work function it put 0.3 eV too low."}, "notes": ["The layer's values leave out spin–orbit coupling.", "The shortest contact between the crystal's layers is S–S.", "The layer was relaxed with about 14 Å of vacuum between its images, keeping its symmetry, and wasn't tested for distortions or unstable vibrations. Its cell is converged to about 0.3% by its stress, with any steps made between relaxations in fixed cells.", "The space group and the ground state are the bulk crystal's, as are the sizes of the errors in the later notes, though their warnings about the method hold for the layer too."], "caution": "Some of these results are doubtful; see the notes after them.", "values": {"exfoliation_energy_meV_per_Å2": 20.2, "exfoliation_energy_meV_per_atom": 70, "exfoliation_energy_from_a_better_stacking_meV_per_Å2": 20.6, "layer_band_gap_eV": 0.0, "layer_states_at_fermi_level_per_eV_per_atom": 0.51, "layer_work_function_eV": 5.36, "layer_magnetic_order": "none", "layer_thickness_between_outermost_nuclei_Å": 2.79, "layer_strain_when_freed_percent": {"least": -0.9, "greatest": 0.2}, "layer_spacing_in_the_crystal_Å": 5.71, "shortest_contact_between_layers_Å": 3.55}, "structure": {"free_layer": {"layer_group_in_its_standard_setting": "p2/m11", "cell": {"a": 3.473, "b": 5.978, "gamma": 90.0}, "columns": ["element", "x", "y", "height_Å"], "atoms": [["Pt", 0.0, 0.0, 0.0], ["As", 0.5, 0.5, 0.0], ["S", 0.0, 0.6769, -1.395], ["S", 0.5, 0.1554, -1.339], ["S", 0.5, 0.8446, 1.339], ["S", 0.0, 0.3231, 1.395]], "relaxed_in": "r²SCAN+rVV10"}, "bulk_crystal": {"cell": {"a": 11.576, "b": 3.465, "c": 6.03, "beta": 99.13}, "sites": [["Pt", "2a", 0, 0, 0], ["As", "2d", 0, 0.5, 0.5], ["S", "4i", 0.1218, 0, 0.358], ["S", "4i", 0.3831, 0, 0.1207]], "relaxed_in": "r²SCAN+rVV10", "starting_structure": "a calculated one from the Alexandria database"}}, "ground_state": {"method": "r²SCAN+rVV10", "program": "dft", "energy_above_hull_meV_per_atom": 74, "magnetic_order": "none"}, "notes_on_the_results": {"notes": ["By an estimate from runs of rigid layers, the crystal would gain 0.4 meV/Å² by sliding its layers to another stacking."]}, "run_times": {"this_property": ["r²SCAN+rVV10 single point, 9 runs (6 atoms): from 12 s (144 k-points, spin-polarised, cell with vacuum) to 24 s (1,728 k-points) on 16 vCPUs (AMD EPYC), summing to 3.0 min.", "r²SCAN+rVV10 single point, 2 runs (6 atoms, cell with vacuum): 18 s (144 k-points) and 20 s (160 k-points) on 4 vCPUs (AMD EPYC).", "r²SCAN+rVV10 relaxation in a fixed cell, 4 runs (6 atoms, 144 k-points, cell with vacuum, 4 steps): 9 to 12 s each on 16 vCPUs (AMD EPYC), summing to 42 s.", "r²SCAN+rVV10 single point with band energies (6 atoms, 160 k-points, bands at 201 k-points, cell with vacuum): 16 s on 16 vCPUs (AMD EPYC).", "Together these used 65 vCPU-minutes."]}}